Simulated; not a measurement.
{"film": "amorphous In–Ga–Zn oxide (In:Ga:Zn = 3:2:1)", "defect": "one added H", "method": "Plane-wave PAW DFT in VASP 6.6.1, with the potentials In_d, Ga_d_GW, Zn, O and H, at 450 eV, in a periodic amorphous cell of about 72 metal atoms, made self-consistent at the one k-point (¼, ¼, ¼). Each run begins with a rough one in PBEsol, which in a charged cell gives a BRMIX warning, as it starts from neutral atoms. Every run is a single point at a structure that r²SCAN relaxed in our DFT code, in a cell that a learned potential had quenched. A defect's structure is a minimum from a search about one site. It needn't be the lowest there, nor its charge the stable one. The cell has one defect for about 100 O, and a uniform background cancels any charge. Its O are matched to the perfect film's by the least movement, which also names any vacant site, and a distance from the defect is from the nearest of that site and its H. r²SCAN and LAK are meta-GGAs, and HSE06 is a screened hybrid. A hyperfine coupling, as ESR or ENDOR sees it, is between the cell's one unpaired electron and a nucleus, with the atoms at rest, scalar relativity and no spin–orbit coupling. It has an isotropic (Fermi contact) part and a dipolar one, and its principal values include both. The core's polarisation is included for O, and left out for the metals. The nuclear g-factors are 5.586 for ¹H, −0.758 for ¹⁷O, 1.231 for ¹¹⁵In, 1.344 for ⁶⁹Ga and 0.350 for ⁶⁷Zn, from PySCF's table. An atom's spin is that within its own sphere, so the atoms' spins add up to less than one, and H's small sphere holds only about 37% of a neutral H atom's. The spread is the share of the atoms over which the spin lies, by the participation ratio of their spins' sizes. The pattern's standard deviation is that in field of all the ESR lines together, resolved splittings included, from the couplings of all the cell's In, Ga and H, taken as those isotopes, over all directions, at a g of 2 and in a much greater field. It isn't one line's width, and where one nucleus gives most of it, ESR may see separate lines. In, Ga and Zn count as bonded to O within 2.65, 2.35 and 2.5 Å, and to H within 2.45, 2.2 and 2.25, and H to O within 1.3.", "film's_making": "The film is modelled by 8 cubic, periodic and stoichiometric cells of 174 atoms, with no surface and no hydrogen of their own. A learned potential cooled each from a melt, at 10 K/ps from 1,900 to 700 K, at no pressure. r²SCAN relaxed the cells to zero pressure, though a cube keeps a shear stress of about 1 GPa, and aged them: it put a vacancy (neutral, and +2) or a proton at each O, or a hydride beside each metal atom, relaxed, undid that and relaxed again, and kept any form that was over 0.04 eV lower with no O–O or metal–metal bond. A wider search can still find lower ones. A sputtered or ALD film isn't made so, and its structure may differ.", "known_errors": "Such a form is almost never the stable one, and many sites have none. Of about 2,100, 99% lay over the mean of the two neighbouring charges in HSE06, and a neutral H atom by 1.7 to 3.2 eV. In eight small radicals in r²SCAN, each element's largest principal values were on average within 3% of those of PySCF with all electrons. In another, whose spin lies in a p orbital of O, r²SCAN's isotropic part there was 50% too large, and HSE06's 4%. At a Zn with spin in its d shell, the core's term that is left out can exceed the isotropic coupling. In six defects' cells in r²SCAN, four k-points moved the largest isotropic coupling by at most 3%, though in three the gap closed, so a larger cell, which wasn't tried, might not hold the electron so. LAK's and HSE06's values are at r²SCAN's structure, and would differ at their own. No second code has repeated a film.", "lab_check": "Against the largest principal values at ten nuclei, of interstitial Zn in ZnSe, H in CaF₂, muonium in MgO and the radicals ZnH, GaO and InO, HSE06's median miss was 5%, with eight within 30%, which passes our bars of 15% and three quarters. r²SCAN's was 5%, and LAK's 6%. But the only Ga and In among them, in GaO and InO, were 46 and 68% too small in HSE06, 30 and 44% in r²SCAN, and 10 and 12% in LAK. We found no measured coupling of a vacancy, or in a film.", "series": "Hyperfine couplings: added H atoms in amorphous In–Ga–Zn oxide (In:Ga:Zn = 3:2:1)", "cell": {"name": "cell 7, site 78", "atoms_with_no_defect": "In36 Ga24 Zn12 O102", "side_Å": 13.07, "film's_density_g/cm³": 6.15}, "charge": "0", "hydrogen_is": "H on metal", "electrons": "one fewer than O²⁻, OH⁻, H⁻ and H₂ need, as with a neutral H atom or a hole on O", "energy_over_the_mean_of_the_two_neighbouring_charges'_forms_(at_−1,_the_one_that_was_searched_as_H⁻_on_metal)_in_HSE06_in_dft,_which_is_positive_if_this_form_is_never_the_stable_one_eV": 1.98, "spin's_spread": {"r²SCAN": 0.031, "LAK": 0.031, "HSE06": 0.028}, "atom_with_the_most_spin_in_its_sphere": {"r²SCAN": "O 140", "LAK": "O 140", "HSE06": "H 174"}, "nuclei,_which_are_any_H_and_the_atoms_with_the_most_spin_or_contact_density": [{"nucleus": "¹H of atom 174", "neighbours_(and_how_many_O_each_metal_has)": "Zn at 1.68 Å (4 O); nearest O at 2.27 and 2.62 Å", "spin_in_s,_p_and_d": {"r²SCAN": "0.214 0.000 0.000", "LAK": "0.213 0.000 0.000", "HSE06": "0.236 0.000 0.000"}, "isotropic_coupling_MHz": {"HSE06": 894}, "principal_values_MHz": {"HSE06": [892, 894, 895]}}, {"nucleus": "¹⁷O of atom 140", "neighbours_(and_how_many_O_each_metal_has)": "Zn at 1.93 Å (4 O), Zn at 2.00 Å (4 O), In at 2.15 Å (6 O), In at 2.37 Å (6 O); H at 2.27 Å", "from_the_defect_Å": 2.28, "in_the_perfect_film": "Zn at 1.90 Å (4 O), Zn at 1.99 Å (4 O), In at 2.14 Å (6 O), In at 2.42 Å (6 O)", "moved_from_there_Å": 0.13, "spin_in_s,_p_and_d": {"r²SCAN": "0.008 0.208 0.000", "LAK": "0.008 0.222 0.000", "HSE06": "0.008 0.215 0.000"}, "isotropic_coupling_MHz": {"HSE06": -54}, "principal_values_MHz": {"HSE06": [-13, -13, -135]}}, {"nucleus": "⁶⁷Zn of atom 67", "neighbours": "O at 1.93, 1.99, 2.01 and 2.12 Å; H at 1.68 Å; nearest metal In at 3.06 Å", "from_the_defect_Å": 1.68, "in_the_perfect_film": "O at 1.90, 1.99, 2.00 and 2.05 Å; nearest metal In at 2.99 Å", "moved_from_there_Å": 0.12, "spin_in_s,_p_and_d": {"r²SCAN": "-0.014 0.000 0.107", "LAK": "-0.015 -0.004 0.114", "HSE06": "-0.014 0.003 0.093"}, "isotropic_coupling_MHz": {"HSE06": -63.5}, "principal_values_MHz": {"HSE06": [-42.2, -63.8, -84.5]}}, {"nucleus": "¹⁷O of atom 87", "neighbours_(and_how_many_O_each_metal_has)": "Ga at 1.89 Å (4 O), Zn at 2.12 Å (4 O), In at 2.12 Å (5 O), In at 2.20 Å (5 O)", "from_the_defect_Å": 2.66, "in_the_perfect_film": "Ga at 1.89 Å (4 O), Zn at 2.05 Å (4 O), In at 2.14 Å (5 O), In at 2.21 Å (5 O)", "moved_from_there_Å": 0.04, "spin_in_s,_p_and_d": {"r²SCAN": "0.002 0.042 0.000", "LAK": "0.002 0.042 0.000", "HSE06": "0.002 0.040 0.000"}, "isotropic_coupling_MHz": {"HSE06": -15.2}, "principal_values_MHz": {"HSE06": [-6.9, -7.0, -31.6]}}, {"nucleus": "¹¹⁵In of atom 24", "neighbours": "O at 2.14, 2.15, 2.15, 2.19, 2.25 and 2.27 Å; nearest metal Zn at 2.97 Å", "from_the_defect_Å": 2.95, "in_the_perfect_film": "O at 2.14, 2.14, 2.16, 2.20, 2.25 and 2.28 Å; nearest metal Zn at 2.93 Å", "moved_from_there_Å": 0.03, "spin_in_s,_p_and_d": {"r²SCAN": "-0.002 -0.002 0.000", "LAK": "-0.002 -0.003 0.000", "HSE06": "-0.002 -0.002 -0.001"}, "isotropic_coupling_MHz": {"HSE06": -55.0}, "principal_values_MHz": {"HSE06": [-54.0, -54.5, -56.7]}}, {"nucleus": "⁶⁷Zn of atom 71", "neighbours": "O at 1.93, 1.98, 2.00 and 2.01 Å; nearest metal In at 2.97 Å", "from_the_defect_Å": 3.75, "in_the_perfect_film": "O at 1.93, 1.98, 1.99 and 2.02 Å; nearest metal In at 2.93 Å", "moved_from_there_Å": 0.09, "spin_in_s,_p_and_d": {"r²SCAN": "-0.001 0.000 0.007", "LAK": "-0.001 -0.001 0.007", "HSE06": "-0.001 0.000 0.004"}, "isotropic_coupling_MHz": {"HSE06": -5.0}, "principal_values_MHz": {"HSE06": [-3.6, -5.2, -6.3]}}, {"nucleus": "¹¹⁵In of atom 20", "neighbours": "O at 2.04, 2.09, 2.20, 2.21 and 2.27 Å; nearest metal Ga at 3.01 Å", "from_the_defect_Å": 4.7, "in_the_perfect_film": "O at 2.04, 2.10, 2.21, 2.21 and 2.27 Å; nearest metal Ga at 3.01 Å", "moved_from_there_Å": 0.02, "spin_in_s,_p_and_d": {"r²SCAN": "0.001 0.002 0.001", "LAK": "0.001 0.002 0.001", "HSE06": "0.001 0.001 0.001"}, "isotropic_coupling_MHz": {"HSE06": 25.7}, "principal_values_MHz": {"HSE06": [23.6, 23.7, 29.8]}}, {"nucleus": "¹¹⁵In of atom 7", "neighbours": "O at 2.11, 2.13, 2.15, 2.21, 2.22 and 2.37 Å; nearest metal Ga at 3.05 Å", "from_the_defect_Å": 4.21, "in_the_perfect_film": "O at 2.11, 2.12, 2.16, 2.19, 2.23 and 2.42 Å; nearest metal Ga at 3.05 Å", "moved_from_there_Å": 0.02, "spin_in_s,_p_and_d": {"r²SCAN": "-0.002 -0.001 0.001", "LAK": "-0.002 -0.001 0.001", "HSE06": "-0.002 -0.001 0.001"}, "isotropic_coupling_MHz": {"HSE06": -56.5}, "principal_values_MHz": {"HSE06": [-54.6, -57.2, -57.8]}}], "ESR_pattern's_standard_deviation_mT": {"whole": {"r²SCAN": 17.6, "LAK": 17.8, "HSE06": 18.6}, "without_the_nucleus_that_adds_most": {"r²SCAN": 9.6, "LAK": 10.3, "HSE06": 9.5}}, "run_times": ["r²SCAN single point with spin, and hyperfine couplings, in VASP (175 atoms): 2,699 s on 16 vCPUs (AMD EPYC).", "LAK single point with spin, and hyperfine couplings, in VASP (175 atoms): 3,393 s on 16 vCPUs (Intel Xeon).", "HSE06 single point with spin, and hyperfine couplings, in VASP (175 atoms): 3,359 s on 32 vCPUs (Intel Xeon)."]}